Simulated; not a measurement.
{"material": "amorphous SiO₂/largely crystalline HfO₂ with an oxide layer of 50% Ce and 50% Cs, at 3.6×10¹⁴ cations/cm²", "family": "thinner and thicker dipole layers between amorphous silica and largely crystalline hafnia", "design": {"dopant": "Ce", "codopant": "Cs", "share": 50, "cations": 4}, "added_cations_1e14_per_cm2": {"Ce": 1.81, "Cs": 1.81}, "method": "Learned potentials made this structure. NEP89 quenched the two films, and PET-MAD relaxed them, and then, with every mass set to 25 u, melted the middle of the stack at 5000 K, held it at 3200 K for 4.5 ps, cooled it to 1400 K in 9 ps and then to 100 K, and relaxed it. r²SCAN at 500 eV (PAW, Γ point, dipole correction) then relaxed it for up to 12 steps, towards 0.12 eV/Å. Atoms tagged 0 stayed where the potentials put them, and those tagged 2 moved as one body. The undoped stacks' and crystalline oxides' values were calculated beforehand in the DFT code, with the same PAW files. A threshold shift is the vacuum step of a blank, which is the same stack with a layer of HfO₂, less this stack's. The blank's layer has as many cations as this one. What HSE06 adds to the blank is taken from a blank with eight. No cell was tested for whether bonds still join the silica to the hafnia.", "check_against_measurements": "At this dose the method failed its check. With La, Al and Y, mean shifts from the blank were 0.165 V off, where predicting no shift gives 0.166, though the three came out in the measured order. From the stack with no layer, which wasn't the check's zero, they were 0.05 V off. The measured values were interpolated or scaled from other doses, and the other elements and quantities are unchecked at this one. No measured shift was compared for Ce. No measured shift was compared for Cs.", "limits": "There is no silicon channel, gate metal or fixed charge, and the layer was put at the interface by hand. The potentials have no explicit long-range electrostatics. PET-MAD's energies favour large dipoles more than r²SCAN's do, so it probably exaggerates differences between layers. The slab's free faces can set its gap. The melt's height is fixed by an assumed volume for each oxide, which the added thickness mostly repeats.", "note": "This is one small glass. Its step scatters from glass to glass by 0.6 to 1.2 V, depending on the layer, so only the mean of many is a prediction. A state's shares are as the DFT code divides it among the atoms, and another division would give other shares.", "zero_of_the_shifts": "The blank only adds HfO₂ to HfO₂, which should shift nothing, yet its vacuum step lies 0.21 ± 0.05 V from that of the stack with no layer, for an unknown cause. So the zero of these shifts is unsure by about that much, and those from the blank were mostly more negative than the measured ones.", "threshold_shift_of_all_cells_V": {"mean": -0.886, "standard_error": 0.075, "cells": 119, "mean_from_the_stack_with_no_layer": -0.658}, "r2SCAN": {"vacuum_step_hafnia_less_silica_eV": -0.723, "slab_gap_eV": 1.424, "highest_filled_state_shares": {"Si": 0.0, "O": 0.91, "Hf": 0.02, "Ce": 0.06, "Cs": 0.0}, "lowest_empty_state_shares": {"Si": 0.0, "O": 0.06, "Hf": 0.0, "Ce": 0.94, "Cs": 0.0}, "threshold_shift_V": -1.441, "largest_force_left_eV_per_angstrom": 0.107, "dopants": {"Ce": {"effective_coordination_number": 4.82, "oxygen_bond_angstrom": 2.223, "share_of_its_oxygens_on_Si": 0.55, "share_of_its_oxygens_on_Hf": 0.73}, "Cs": {"effective_coordination_number": 5.94, "oxygen_bond_angstrom": 3.163, "share_of_its_oxygens_on_Si": 0.62, "share_of_its_oxygens_on_Hf": 0.62}}, "Si_O_Si_bridges": 43, "oxygens_on_one_Si": 10, "O_O_bonds": 0}, "structure_from_the_learned_potentials": {"cell_angstrom": [10.5, 10.5, 28.0], "elements": "Si Si O O Si O Si O O O O O Si O O O Si O O O O Si O O Si O O O O O Si O O O O O O Si O O Si O O O Si O O O O O O Si O Si O O O Si O Si Si O Si Si Si Si Si O Si O Si O O O O Hf O Hf O O Hf O O Hf Hf Hf O Hf Hf O Hf O O O O O O O O Hf Hf O O O Hf Hf O Hf O O O O O Hf O O Hf Hf O O O Hf O O O O O Hf O O O Hf Hf O O O O Hf Hf Hf O O O O Ce O O O Ce Cs Cs O O", "tags": "111011001010100101001111001110011000111011100111001000000111101000000110222122221111121121111222212122212212221121122211112111211122212211212121111111111", "positions_angstrom": [[6.971, 10.373, 12.164], [9.803, 4.203, 11.328], [9.61, 7.88, 9.786], [8.092, 8.083, 7.684], [0.167, 2.663, 8.973], [0.957, 9.422, 14.512], [3.524, 4.917, 7.71], [3.116, 3.634, 6.766], [1.693, 9.085, 9.779], [4.098, 6.416, 5.218], [4.057, 2.82, 11.273], [0.769, 2.7, 5.789], [0.546, 8.161, 10.498], [2.774, 8.664, 6.188], [2.64, 6.227, 7.351], [7.73, 1.773, 9.596], [5.498, 5.743, 5.85], [0.132, 3.96, 9.946], [1.29, 6.825, 5.262], [4.812, 10.078, 5.782], [4.27, 8.287, 10.064], [4.344, 4.311, 10.655], [1.186, 6.682, 10.71], [3.617, 0.24, 10.757], [6.309, 0.128, 5.976], [5.06, 5.32, 7.357], [7.07, 4.073, 18.966], [5.178, 7.683, 12.558], [3.514, 4.533, 9.273], [6.863, 2.955, 7.42], [2.055, 2.389, 6.745], [5.223, 1.759, 9.303], [5.91, 1.106, 11.915], [10.346, 6.828, 7.603], [1.585, 2.335, 8.303], [8.13, 5.674, 8.698], [8.465, 0.334, 11.726], [7.428, 9.072, 15.13], [7.042, 9.843, 13.697], [6.619, 6.899, 5.794], [8.847, 1.523, 10.728], [10.224, 1.37, 9.866], [6.547, 6.912, 10.376], [3.594, 10.123, 8.217], [2.75, 7.057, 5.957], [8.473, 5.17, 11.166], [5.981, 4.459, 10.34], [6.509, 9.327, 11.038], [6.418, 1.572, 5.217], [9.166, 7.465, 5.362], [9.109, 2.779, 11.733], [3.431, 10.082, 6.611], [10.021, 4.987, 5.852], [7.791, 7.989, 6.077], [2.642, 0.963, 6.247], [6.151, 4.342, 5.243], [6.517, 0.387, 7.561], [5.558, 8.009, 11.057], [9.693, 5.597, 17.009], [3.271, 9.521, 9.697], [4.741, 1.422, 10.818], [9.66, 3.036, 7.772], [7.242, 5.498, 10.112], [9.029, 7.041, 8.524], [10.364, 6.546, 5.992], [6.956, 3.012, 5.786], [6.589, 1.735, 8.447], [8.534, 3.008, 5.39], [9.867, 3.431, 6.197], [0.14, 8.833, 11.941], [0.939, 8.405, 13.298], [7.341, 9.453, 5.524], [5.966, 7.506, 22.777], [8.358, 9.255, 20.77], [3.158, 0.505, 22.724], [1.906, 6.012, 12.35], [5.637, 2.256, 20.966], [9.775, 0.502, 21.255], [5.966, 0.506, 22.777], [3.109, 9.257, 20.767], [8.222, 9.245, 18.636], [9.513, 0.579, 19.165], [6.702, 5.58, 16.956], [0.395, 0.591, 17.618], [0.141, 3.868, 17.509], [7.11, 9.255, 22.354], [9.499, 2.225, 17.165], [2.934, 2.264, 18.615], [4.524, 7.506, 21.25], [8.839, 8.294, 15.102], [2.977, 9.249, 18.524], [3.714, 7.325, 15.594], [6.968, 0.445, 18.838], [5.637, 5.755, 20.965], [3.108, 2.257, 20.768], [0.716, 0.502, 22.78], [3.108, 5.759, 20.768], [1.713, 9.65, 16.961], [8.406, 4.007, 22.729], [8.189, 5.888, 18.498], [1.862, 5.753, 22.355], [5.966, 4.007, 22.779], [0.387, 9.254, 20.967], [1.783, 0.541, 19.037], [7.111, 5.755, 22.355], [1.861, 2.253, 22.355], [6.999, 7.687, 18.247], [7.111, 2.255, 22.355], [0.716, 4.004, 22.783], [3.157, 4.005, 22.723], [6.246, 7.94, 15.298], [4.263, 7.483, 19.046], [8.358, 2.257, 20.771], [5.294, 7.24, 16.989], [9.367, 7.501, 19.134], [3.158, 7.506, 22.726], [9.774, 7.503, 21.255], [4.525, 4.007, 21.251], [3.645, 5.244, 11.778], [4.281, 3.908, 19.184], [4.299, 2.278, 17.127], [2.927, 5.864, 18.713], [0.386, 5.754, 20.968], [0.381, 4.629, 12.443], [4.199, 0.195, 14.443], [1.766, 4.199, 18.615], [0.386, 2.254, 20.97], [5.587, 3.959, 17.607], [0.587, 6.91, 13.914], [9.541, 3.962, 19.122], [0.718, 7.503, 22.78], [1.863, 9.252, 22.354], [9.774, 4.003, 21.256], [4.562, 9.291, 17.185], [8.407, 7.506, 22.73], [8.407, 0.504, 22.728], [4.275, 0.543, 19.04], [5.588, 0.602, 17.351], [4.526, 0.507, 21.252], [8.093, 2.232, 18.667], [5.636, 9.256, 20.964], [1.494, 2.261, 17.06], [8.358, 5.758, 20.77], [4.177, 5.48, 17.204], [0.306, 7.964, 16.213], [6.764, 2.349, 17.094], [1.807, 7.394, 18.155], [2.444, 7.999, 12.743], [4.174, 8.805, 14.273], [1.761, 1.727, 13.546], [7.933, 5.62, 14.151], [9.67, 9.462, 17.246], [7.175, 10.058, 16.407]]}, "structure_after_r2SCAN": {"cell_angstrom": [10.5, 10.5, 28.0], "elements": "Si Si O O Si O Si O O O O O Si O O O Si O O O O Si O O Si O O O O O Si O O O O O O Si O O Si O O O Si O O O O O O Si O Si O O O Si O Si Si O Si Si Si Si Si O Si O Si O O O O Hf O Hf O O Hf O O Hf Hf Hf O Hf Hf O Hf O O O O O O O O Hf Hf O O O Hf Hf O Hf O O O O O Hf O O Hf Hf O O O Hf O O O O O Hf O O O Hf Hf O O O O Hf Hf Hf O O O O Ce O O O Ce Cs Cs O O", "tags": "111011001010100101001111001110011000111011100111001000000111101000000110222122221111121121111222212122212212221121122211112111211122212211212121111111111", "positions_angstrom": [[6.912, 10.46, 12.09], [9.817, 4.254, 11.331], [9.588, 7.903, 9.765], [8.092, 8.083, 7.684], [0.17, 2.682, 8.978], [0.919, 9.645, 14.342], [3.524, 4.917, 7.71], [3.116, 3.634, 6.766], [1.678, 9.109, 9.7], [4.098, 6.416, 5.218], [4.007, 2.87, 11.24], [0.769, 2.7, 5.789], [0.533, 8.204, 10.437], [2.774, 8.664, 6.188], [2.64, 6.227, 7.351], [7.706, 1.794, 9.61], [5.498, 5.743, 5.85], [0.14, 3.985, 9.944], [1.29, 6.825, 5.262], [4.812, 10.078, 5.782], [4.259, 8.3, 10.026], [4.319, 4.374, 10.668], [1.179, 6.73, 10.673], [3.588, 0.258, 10.742], [6.309, 0.128, 5.976], [5.06, 5.32, 7.357], [6.614, 4.28, 18.783], [5.181, 7.79, 12.512], [3.5, 4.578, 9.28], [6.863, 2.955, 7.42], [2.055, 2.389, 6.745], [5.194, 1.794, 9.26], [5.829, 1.172, 11.878], [10.346, 6.828, 7.603], [1.585, 2.335, 8.303], [8.13, 5.674, 8.698], [8.424, 0.399, 11.735], [7.236, 9.226, 15.061], [6.856, 9.965, 13.621], [6.619, 6.899, 5.794], [8.844, 1.573, 10.735], [10.209, 1.394, 9.866], [6.569, 6.963, 10.363], [3.594, 10.123, 8.217], [2.75, 7.057, 5.957], [8.488, 5.226, 11.158], [5.962, 4.517, 10.368], [6.474, 9.415, 10.95], [6.418, 1.572, 5.217], [9.166, 7.465, 5.362], [9.102, 2.84, 11.721], [3.431, 10.082, 6.611], [10.021, 4.987, 5.852], [7.791, 7.989, 6.077], [2.642, 0.963, 6.247], [6.151, 4.342, 5.243], [6.517, 0.387, 7.561], [5.564, 8.068, 11.001], [9.293, 5.833, 16.784], [3.252, 9.53, 9.682], [4.678, 1.478, 10.762], [9.66, 3.036, 7.772], [7.243, 5.532, 10.115], [9.029, 7.041, 8.524], [10.364, 6.546, 5.992], [6.956, 3.012, 5.786], [6.589, 1.735, 8.447], [8.534, 3.008, 5.39], [9.867, 3.431, 6.197], [0.117, 8.932, 11.833], [0.943, 8.574, 13.185], [7.341, 9.453, 5.524], [5.509, 7.776, 22.565], [7.902, 9.525, 20.558], [2.702, 0.776, 22.513], [1.886, 6.13, 12.336], [5.18, 2.526, 20.754], [9.319, 0.772, 21.043], [5.509, 0.776, 22.565], [2.652, 9.527, 20.556], [7.787, 9.534, 18.381], [9.06, 0.825, 18.955], [6.32, 5.823, 16.784], [-0.008, 0.855, 17.466], [-0.318, 4.12, 17.308], [6.653, 9.525, 22.143], [9.068, 2.461, 16.987], [2.507, 2.546, 18.396], [4.067, 7.776, 21.038], [8.632, 8.439, 14.968], [2.657, 9.567, 18.368], [3.442, 7.734, 15.373], [6.527, 0.698, 18.575], [5.18, 6.025, 20.753], [2.651, 2.527, 20.556], [0.26, 0.773, 22.569], [2.651, 6.029, 20.556], [1.43, 9.976, 16.814], [7.95, 4.277, 22.517], [7.807, 6.136, 18.321], [1.405, 6.023, 22.143], [5.509, 4.277, 22.567], [-0.07, 9.524, 20.755], [1.328, 0.857, 18.897], [6.654, 6.025, 22.144], [1.405, 2.524, 22.143], [6.592, 7.909, 18.128], [6.654, 2.525, 22.144], [0.259, 4.274, 22.571], [2.7, 4.276, 22.512], [6.002, 8.152, 15.216], [3.811, 7.7, 18.877], [7.901, 2.527, 20.559], [4.933, 7.485, 16.882], [8.962, 7.742, 18.923], [2.701, 7.776, 22.514], [9.317, 7.774, 21.044], [4.068, 4.277, 21.039], [3.638, 5.305, 11.805], [3.829, 4.198, 18.963], [3.838, 2.606, 16.87], [2.519, 6.075, 18.502], [-0.071, 6.024, 20.757], [0.395, 4.712, 12.435], [4.489, 0.468, 14.988], [1.317, 4.454, 18.4], [-0.071, 2.524, 20.758], [5.186, 4.213, 17.4], [0.593, 7.082, 13.812], [9.095, 4.258, 18.913], [0.261, 7.774, 22.568], [1.406, 9.522, 22.142], [9.317, 4.273, 21.044], [4.303, 9.47, 17.186], [7.95, 7.776, 22.518], [7.951, 0.774, 22.516], [3.813, 0.852, 18.757], [5.13, 0.87, 16.912], [4.069, 0.777, 21.04], [7.615, 2.435, 18.451], [5.18, 9.527, 20.753], [1.072, 2.515, 16.837], [7.901, 6.028, 20.558], [3.768, 5.754, 16.973], [0.116, 8.226, 16.092], [6.34, 2.612, 16.828], [1.411, 7.592, 17.849], [2.441, 8.165, 12.612], [4.143, 9.072, 14.08], [2.171, 2.076, 14.058], [7.567, 5.789, 14.038], [9.404, 9.652, 17.106], [7.004, 10.215, 16.331]]}, "run_times": ["melt and quench of 2 cells with the learned potential PET-MAD, 64 runs (153 atoms): 3,071 to 5,132 s each on 4 vCPUs (AMD EPYC, Intel Xeon).", "r²SCAN relaxation, 125 runs (153 atoms): 310 to 4,930 s each on 16 vCPUs (AMD EPYC, Intel Xeon).", "HSE06 single point, 4 runs (153 atoms): 398 to 984 s each on 16 vCPUs (AMD EPYC, Intel Xeon).", "r²SCAN relaxation, with no result as it passed its time limit: 21,604 s on 16 vCPUs (AMD EPYC)."]}